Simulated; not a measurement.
{"formula": "LaCrO3", "space_group": "R-3c", "property": "electric field gradients and quadrupole couplings", "method": {"name": "r²SCAN+U (U = 1 eV on Cr)", "program": "dft", "known_error": "In our tests on 74 crystals, none a known magnet or with a U, 83 quadrupole couplings lay typically 10% from the measured ones, but small ones can be far off, and in four salts with nearly degenerate d orbitals Fe's Mössbauer splittings were mostly 1.6 to 3 times too large."}, "notes": ["The gradients are for atoms at rest. Vzz is the tensor's principal value of largest size. A coupling is the size of eQVzz/h, for the isotope's tabulated quadrupole moment Q (Stone, IAEA, INDC(NDS)-0833, 2021).", "The gradients are those of the magnetic state, whose order, uneven filling of the orbitals or slight distortion can give a site a gradient or an asymmetry that the structure's symmetry forbids. Where it makes a site's atoms differ, the largest is given. An NQR line leaves out the hyperfine field of that order, which would split it.", "The remaining notes are on the crystal's structure and ground state.", "In our tests on oxides, the gap in r²SCAN with a U missed measured ones by 0.5 eV on average, and was about as often too wide as too narrow.", "r²SCAN+U can choose the wrong magnetic order, or give one to a crystal that really has none."], "structure": {"cell": {"a": 5.534, "c": 13.298}, "sites": [["La", "6a", 0, 0, 0.25], ["Cr", "6b", 0, 0, 0], ["O", "18e", 0.438, 0, 0.25]], "relaxed_in": "r²SCAN+U (U = 1 eV on Cr)", "starting_structure": "a calculated one from the Materials Project"}, "values": {"sites": {"La": {"Vzz_1e21_V_per_m2": 8.42, "asymmetry": 0.0, "Vzz_axis": "along c", "isotope": "139La", "quadrupole_coupling_size_MHz": 41.9, "highest_NQR_line_MHz": 8.99}, "Cr": {"Vzz_1e21_V_per_m2": 0.38, "asymmetry": 0.0, "isotope": "53Cr", "quadrupole_coupling_size_MHz": 1.4, "highest_NQR_line_MHz": 0.698}, "O": {"Vzz_1e21_V_per_m2": 4.41, "asymmetry": 0.27, "isotope": "17O", "quadrupole_coupling_size_MHz": 2.73, "highest_NQR_line_MHz": 0.807}}}, "ground_state": {"method": "r²SCAN+U", "program": "dft", "energy_above_hull_meV_per_atom": 0, "magnetic_order": "antiferromagnetic"}, "run_times": {"this_property": ["r²SCAN+U single point with electric field gradients (10 atoms, 7×7×7 k-mesh, spin-polarised): 24 s on 4 vCPUs (AMD EPYC)."]}}